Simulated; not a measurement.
{"formula": "Li2CoBr4", "space_group": "P2/m", "property": "orbital make-up of the electronic states", "method": {"name": "r²SCAN+U (U = 2.3 eV on Co), with Löwdin's projections of the states", "program": "our DFT code", "known_error": "In our tests on eleven compounds of Cr to Ni, VASP's U, which acts on other orbitals than our DFT code's, gave the d states 1 to 9 points more of the valence edge, in one made the lowest empty state another band's, and moved the d states' centre up by up to 0.4 eV and the anion's p down by up to 0.6 in the five where those were compared, while another choice of orbitals often changes a share by 10 to 60% of itself."}, "notes": ["Our DFT code projects the states on free atoms' orbitals, made orthogonal by Löwdin's method, and our own script averages over energy, so counts and shares are approximate.", "A shell's centre is the mean energy of the middle 80% of its filled states, over all its element's atoms, and its marks are the means around their 10% and 90% points. Its count includes its share of the bonds, so a formally empty shell has one too.", "Energies are from the valence-band top, and states are counted down to −12 eV, or −17 for Br 4p. A shell may have gaps between its marks, so its centre is a mean and needn't be a level. Weight in a distant band can pull a mark far out, and the centre too.", "The U lowers the filled states of the shell that it acts on and raises the empty ones, so these figures depend on its size.", "The shares of the highest filled and the lowest empty state are means over any states that are degenerate with them. Those within 0.3 eV can differ, since a flatter band nearby can outweigh that state.", "The rest of the states lies in shells that aren't named, such as most elements' outer s, or in no orbital, as between the atoms. Most metals' empty p shells aren't projected on, so their neighbours' counts and shares take in part of that weight.", "These states are calculated without spin–orbit coupling, which would split Br 4p.", "The remaining notes are on the crystal's structure and ground state.", "In our tests on five chlorides and bromides, the gap in r²SCAN with a U was up to 1.5 eV too narrow.", "r²SCAN+U can choose the wrong magnetic order, or give one to a crystal that really has none.", "With a U, an order of the d orbitals can distort a crystal far more than it really does."], "caution": "The crystal's structure or ground state is in some doubt; see the notes after the results.", "structure": {"cell": {"a": 6.671, "b": 3.819, "c": 6.712, "beta": 109.26}, "sites": [["Li", "1a", 0, 0, 0], ["Li", "1g", 0.5, 0, 0.5], ["Co", "1e", 0.5, 0.5, 0], ["Br", "2m", 0.2689, 0, 0.767], ["Br", "2n", 0.2601, 0.5, 0.24]], "relaxed_in": "r²SCAN+U (U = 2.3 eV on Co)", "starting_structure": "a calculated one, made by putting other elements into a structure from the Materials Project or the Crystallography Open Database and relaxing it with the learned potential PET-OMat"}, "values": {"filled_shells": {"Co 3d": {"electrons_per_atom": 7.3, "centre_eV": -3.28, "lower_mark_eV": -4.8, "upper_mark_eV": -0.9}, "Br 4p": {"electrons_per_atom": 5.6, "centre_eV": -1.75, "lower_mark_eV": -3.4, "upper_mark_eV": -0.5}}, "shares_within_0.3_eV_of_the_valence_band_top_percent": {"Br 4p": 88, "Co 3d": 11, "the rest": 1}, "shares_within_0.3_eV_of_the_conduction_band_bottom_percent": {"Co 3d": 95, "Br 4p": 2, "the rest": 2}, "shares_of_the_highest_filled_state_percent": {"Br 4p": 88, "Co 3d": 12}, "shares_of_the_lowest_empty_state_percent": {"Co 3d": 96, "Br 4p": 1, "the rest": 2}}, "ground_state": {"method": "r²SCAN+U", "program": "our DFT code", "energy_above_hull_meV_per_atom": 6, "magnetic_order": "antiferromagnetic"}, "notes_on_the_results": {"notes": ["The remaining notes are on the crystal's structure and ground state.", "The crystal's structure is within 0.1 Å of space group Cmmm.", "The crystal's relaxation began in space group Cmmm with 7 atoms in the primitive cell, and didn't keep that symmetry.", "Learned potentials relaxed some other structures of this formula and put them higher, and DFT didn't calculate them, so one may still be lower.", "The electrons with a U may settle in several states, and this is the lowest that a search found in this cell."]}, "run_times": {"this_property": ["Our DFT code, r²SCAN+U single point with density of states (14 atoms, 84 k-points, 525-point k-mesh for the density of states, spin-polarised): 58 s on 16 vCPUs (Intel Xeon)."]}}